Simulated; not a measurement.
{"formula": "La4Rh2Ga", "space_group": "Cc", "property": "orbital make-up of the electronic states", "method": {"name": "r²SCAN, with Löwdin's projections of the states", "program": "our DFT code", "known_error": "In our tests on 61 crystals, our DFT code and VASP agreed within 0.05 eV on a centre and 1 point on a share nine times in ten, but another choice of orbitals often changes a share by 10 to 60% of itself, and typically moves a centre by 0.1 eV, or by 0.3 for an early metal's d and 0.7 for a metal's p."}, "notes": ["Our DFT code projects the states on free atoms' orbitals, made orthogonal by Löwdin's method, and our own script averages over energy, so counts and shares are approximate.", "A shell's centre is the mean energy of the middle 80% of its filled states, over all its element's atoms, and its marks are the means around their 10% and 90% points. Its count includes its share of the bonds, so a formally empty shell has one too.", "Energies are from the Fermi level, and states are counted down to −12 eV, or −17 for La 5d, Ga 4s and Ga 4p. A shell may have gaps between its marks, so its centre is a mean and needn't be a level. Weight in a distant band can pull a mark far out, and the centre too.", "Densities of states are of both spins, and are converged to about 5%, except beside narrow peaks and in dips. Those at the Fermi level are averaged over about 0.1 eV, so beside a steep edge they take in its tail.", "The rest of the states lies in shells that aren't named, such as most elements' outer s, or in no orbital, as between the atoms. Most metals' empty p shells aren't projected on, so their neighbours' counts and shares take in part of that weight.", "The d shell of La is wide enough to take in part of the neighbours' states, so its weight in the filled states and at the Fermi level can be too high.", "The f shell of La is empty in the free atom, so its count is mixed in from other states, and its weight in the filled states and at the Fermi level depends much on the projection."], "values": {"filled_shells": {"La 5d": {"electrons_per_atom": 2.1, "centre_eV": -1.87, "lower_mark_eV": -3.8, "upper_mark_eV": -0.3}, "La 4f": {"electrons_per_atom": 0.2, "centre_eV": -1.75, "lower_mark_eV": -3.0, "upper_mark_eV": -0.2}, "Rh 4d": {"electrons_per_atom": 8.3, "centre_eV": -2.57, "lower_mark_eV": -3.1, "upper_mark_eV": -1.9}, "Ga 4s": {"electrons_per_atom": 1.2, "centre_eV": -6.06, "lower_mark_eV": -6.3, "upper_mark_eV": -3.9}, "Ga 4p": {"electrons_per_atom": 2.1, "centre_eV": -1.44, "lower_mark_eV": -3.0, "upper_mark_eV": -0.3}}, "states_at_the_fermi_level_per_eV_per_atom": 0.82, "mean_states_per_eV_per_atom_in_ranges_from_the_fermi_level": {"−1.5 to 0 eV": 0.67, "−0.3 to 0 eV": 0.74, "0 to 0.3 eV": 0.79, "0 to 1.5 eV": 0.99}, "shares_at_the_fermi_level_percent": {"La 5d": 60, "Ga 4p": 10, "Rh 4d": 8, "La 4f": 6, "the rest": 14}, "states_at_the_fermi_level_per_eV_per_atom_of_its_element": {"La 5d": 0.86, "La 4f": 0.091, "Rh 4d": 0.24, "Ga 4s": 0.025, "Ga 4p": 0.58}}, "structure": {"cell": {"a": 8.829, "b": 15.268, "c": 7.141, "beta": 127.62}, "sites": [["La", "4a", 0, 0.0311, 0], ["La", "4a", 0.0349, 0.4658, 0.8497], ["La", "4a", 0.313, 0.1827, 0.5467], ["La", "4a", 0.4702, 0.2728, 0.1735], ["Rh", "4a", 0.1788, 0.3437, 0.223], ["Rh", "4a", 0.259, 0.0907, 0.8981], ["Ga", "4a", 0.2561, 0.3685, 0.6483]], "relaxed_in": "r²SCAN", "starting_structure": "a calculated one from the Alexandria database"}, "ground_state": {"method": "r²SCAN", "program": "our DFT code", "energy_above_hull_meV_per_atom": 30, "magnetic_order": "none"}, "notes_on_the_results": {"notes": ["Within 1.5 eV of the Fermi level the density of states, per eV and atom and averaged over about 0.1 eV, is highest (1.40) at the upper end of that range. Within 1.5 eV of the Fermi level it is lowest (0.38) at the lower end of that range."]}, "run_times": {"this_property": ["Our DFT code, r²SCAN single point with density of states (14 atoms, 6×6×6 k-mesh, 11×11×11 k-mesh for the density of states): 3.6 min on 16 vCPUs (AMD EPYC)."]}}